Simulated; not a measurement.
{"fragment": "Rh(cyclo[CH2CHCHCHCHCH])(EtCp)", "formula": "RhC13H16", "abbreviations": {"EtCp": "ethylcyclopentadienyl, C7H9"}, "face": "Rh(111)", "about": "Part of a network of reactions for the thermal atomic layer deposition of Rh on itself. The slab was cut from the crystal at rev-vdW-DF2's lattice (a = 3.811 Å), and is 6.6 Å thick, with its lowest 50% of atoms held. In rev-vdW-DF2's tests of this slab with Cl, CO and an adatom, a finer k-mesh than the energies' moved an energy of adsorption by up to 0.01 eV (0.6%), a wider cell (where the site was the same) by 0.04 eV (2.1%), and more held layers by 0.06 eV (3.0%), where the percentages are of those energies' mean size. The clean slab has no moment in rev-vdW-DF2, but r²SCAN+rVV10 has a magnetic state that is 3 meV an atom lower, which isn't used.", "method": "Plane-wave PAW DFT. rev-vdW-DF2 made the structures and vibrations, from starts that learned potentials proposed, and r²SCAN+rVV10, optB88-vdW and RPBE are single points on those structures. optB88-vdW is close kin to rev-vdW-DF2, so their agreement shows little, and RPBE has no dispersion, so it binds large fragments too weakly. A star marks what is adsorbed. Each fragment is alone in its cell on a clean face, where a film that grows is crowded and rough. Energies are electronic, with no zero-point energy unless they say so. The slab is Rh100, with its lowest 50 atoms held, in a cell of 1.57 nm² by 25 Å, with a dipole correction. Its k-mesh is 2×2 shifted for structures and 3×3 for energies, which are extrapolated from a Gaussian smearing of 0.2 eV. Each energy had a search for lower electronic states. rev-vdW-DF2's also tested for a magnet, and the other methods have spin only where it found one. Free molecules and solids were relaxed in rev-vdW-DF2 too, in cells and meshes of their own, and each method has one cutoff for them and the slab. Atoms count as bonded within 1.22 times the sum of their covalent radii plus 0.1 Å, and hollows of different stacking aren't told apart. Wavenumbers are with the slab held still, so by the reduced mass the stretch of a bond to one of its atoms is too low, by up to about half where that atom is much the lighter.", "search": "The learned potential PET-MAD relaxed 112 starts, which were made by docking it at random sites. It then tried 96 changes to the lowest. Another learned potential relaxed 144 more starts. DFT relaxed 5 of the proposed structures. Its state came from none of those searches' starts, but from a second search or a saddle's descent.", "known_errors": ["Against 9 binding energies of H, O and small molecules on Ru, Rh and Ir, derived from measurements, the mean absolute error was 0.33 eV (29% of the mean size) in rev-vdW-DF2, 0.49 (43%) in r²SCAN+rVV10, 0.33 (29%) in optB88-vdW and 0.29 (25%) in RPBE. In rev-vdW-DF2, all of them were too strong. RPBE's error is mostly that of NH₃ and two alkanes, which it binds too weakly or not at all. In rev-vdW-DF2, 7 differences between them of over 0.2 eV (0.61 on average) were 25% off, and 100% had the right sign. So rev-vdW-DF2 missed our pass mark (0.2 eV and 25%, with differences under 50% off and 85% right in sign). Trends between faces are barely tested. No measured case had a halogen, a precursor or a large ligand, or was on Mo or a compound.", "In all 26 whole reactions that were checked against tabulated enthalpies (of metal halides, carbonyls and RuO₄), all four methods put the way from the gaseous precursor to the film too far uphill, by a mean 1.6 to 1.9 eV a molecule (47% to 57% of the mean size). Their spread doesn't show this error, and how it's shared among the steps is unknown.", "A random 75 early fragments were searched again, about three times as hard and from another seed. In rev-vdW-DF2 that found a state over 0.1 eV lower (3% of a mean formation energy) in 6 of them, by at most 0.8 eV. The larger ones among them had had about 50 to 65 starts on PET-MAD, where later ones have 112."], "first_starts_that_became_something_else_on_PET-MAD": {"Rh(cyclo[C(CH2CH3)CCHCHCH])(cyclo[CH2CHCHCHCHCH])* + H*": 5, "Rh(cyclo[C(CH2CH3)CHCCHCH])(cyclo[CH2CHCHCHCHCH])* + H*": 2, "Rh(C6H6)(EtCp)* + H*": 1, "RhH(cyclo[CCHCH2CHCHCH])(EtCp)*": 1, "others": 3}, "formation_energy_eV": {"reaction": "Rh(solid) + 13 CH4(g) → Rh(cyclo[CH2CHCHCHCHCH])(EtCp)* + 18 H2(g)", "rev-vdW-DF2": 10.48, "r²SCAN+rVV10": 11.53, "optB88-vdW": 10.55, "RPBE": 15.45, "range": "4.97 eV, 41% of their mean size (1.05 eV without RPBE)", "signs": "agree"}, "in_rev-vdW-DF2": {"bonded": "Rh to 3 Rh; C to 1 Rh (×7); C to 2 Rh", "bonds_to_the_slab_Å": {"Rh1–Rh(s)": [2.46, 2.62, 2.62], "C9–Rh(s)": [2.19], "C10–Rh(s)": [2.19], "C12–Rh(s)": [2.17], "C14–Rh(s)": [2.16], "C16–Rh(s)": [2.14], "C18–Rh(s)": [2.15], "C27–Rh(s)": [2.14], "C29–Rh(s)": [2.48, 2.52]}, "own_bonds_Å": {"C2–C6": 1.52, "C6–C9": 1.51, "C9–C10": 1.44, "C10–C12": 1.48, "C12–C14": 1.43, "Rh1–C16": 2.41, "C9–C16": 1.5, "C14–C16": 1.49, "Rh1–H17": 1.95, "C16–H17": 1.15, "Rh1–C20": 2.15, "C18–C20": 1.47, "Rh1–C22": 2.12, "C20–C22": 1.42, "C22–C24": 1.51, "C24–C27": 1.52, "C18–C29": 1.44, "C27–C29": 1.44}, "bader_charge_e": -0.23, "bader_charges_e": {"Rh1": 0.19, "C2": 0.02, "C6": 0.05, "C9": -0.06, "C10": -0.09, "C12": -0.09, "C14": -0.08, "C16": -0.14, "C18": -0.06, "C20": -0.08, "C22": -0.08, "C24": 0.04, "C27": -0.07, "C29": -0.12}, "work_function_eV": {"clean": 5.42, "with_it": 4.14}, "d_band_centre_of_the_bonded_atoms_when_clean_eV": -1.77, "largest_move_of_a_slab_atom_Å": 0.21, "wavenumbers_cm-1": "56 76 83 85 103 125 135 149 151 167 180 218 230 232 281 318 348 356 375 380 441 461 531 535 544 556 565 618 741 745 751 774 774 801 809 812 825 847 875 884 900 906 914 935 949 963 996 1001 1029 1038 1068 1081 1100 1118 1135 1157 1166 1181 1227 1258 1276 1276 1315 1322 1338 1353 1360 1365 1366 1384 1398 1408 1432 1437 2391 2762 2784 2813 2855 2868 2871 2967 2987 3000 3007 3016 3024 3070 3077 3086", "poses_and_their_eV_above_it_on_the_structures_mesh": [["Rh to 3 Rh; C to 1 Rh (×7); C to 2 Rh", 0.0], ["Rh to 3 Rh; C to 1 Rh (×8)", 0.11], ["Rh to 3 Rh; C to 1 Rh (×7); C to 2 Rh", 0.23], ["Rh to 4 Rh; C to 1 Rh (×8)", 0.27], ["Rh to 3 Rh; C to 1 Rh (×7)", 0.29]], "structure_Å": "Rh1 0.00 0.00 2.03; C2 1.69 -4.84 3.25; H3 1.91 -5.39 2.31; H4 0.86 -5.36 3.75; H5 2.58 -4.91 3.89; C6 1.32 -3.39 2.96; H7 1.10 -2.87 3.92; H8 0.36 -3.35 2.40; C9 2.36 -2.56 2.24; C10 3.77 -2.81 2.21; H11 4.24 -3.72 2.60; C12 4.49 -1.52 2.19; H13 5.50 -1.42 2.58; C14 3.52 -0.47 2.16; H15 3.69 0.54 2.55; C16 2.15 -1.07 2.15; H17 1.52 -0.70 3.04; C18 -2.66 1.71 2.27; H19 -2.85 2.77 2.46; C20 -1.53 1.14 3.03; H21 -0.92 1.88 3.57; C22 -1.54 -0.21 3.47; H23 -1.03 -0.45 4.41; C24 -2.69 -1.14 3.13; H25 -2.32 -2.08 2.69; H26 -3.16 -1.45 4.09; C27 -3.80 -0.54 2.27; H28 -4.79 -0.98 2.49; C29 -3.81 0.88 2.05; H30 -4.80 1.39 2.07; Rh(s) 1.62 -0.74 0.10; Rh(s) 0.27 1.65 0.02; Rh(s) -1.12 -0.77 -0.03; Rh(s) 2.95 -3.11 0.21; Rh(s) 4.33 -0.72 0.17; Rh(s) -2.43 1.63 0.14; Rh(s) -3.77 -0.76 0.14"}, "notes_on_the_results": {"doubts": ["It has a ring that lies on the slab, and holds its Rh by only one carbon, so it's well on the way to splitting."]}, "run_times": ["a search for a fragment's poses with the learned potential PET-MAD (130 atoms): 1,645 s on 16 vCPUs (Intel Xeon).", "relaxations with a learned potential, and not DFT (130 atoms): 38 s on one shared H100.", "rev-vdW-DF2 relaxation of a slab, 6 runs (100 to 130 atoms): 59 to 1,335 s each on 16 vCPUs (AMD EPYC, Intel Xeon).", "rev-vdW-DF2 single point on a slab, with a search for lower electronic states, 3 runs (100 to 130 atoms): 37 to 2,689 s each on 16 vCPUs (AMD EPYC, Intel Xeon).", "r²SCAN+rVV10 single point on a slab, with a search for lower electronic states, 2 runs (100 to 130 atoms): 352 to 803 s each on 16 vCPUs (AMD EPYC, Intel Xeon).", "optB88-vdW single point on a slab, with a search for lower electronic states, 2 runs (100 to 130 atoms): 75 to 188 s each on 16 vCPUs (AMD EPYC).", "RPBE single point on a slab, with a search for lower electronic states, 2 runs (100 to 130 atoms): 57 to 145 s each on 16 vCPUs (AMD EPYC, Intel Xeon).", "rev-vdW-DF2 force constants of an adsorbate by finite differences in the DFT code, 5 runs (130 atoms): 1,276 to 4,028 s each on 16 vCPUs (AMD EPYC, Intel Xeon)."]}